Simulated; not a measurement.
{"formula": "CaCoRuSi2", "space_group": "I-4m2", "property": "optical response and colour of a metal", "method": {"name": "r²SCAN", "program": "dft", "known_error": "In our tests on 21 metals, its reflectance near 633 nm missed the measured one by 4 percentage points in the median, but by 19 to 28 in copper, TiN and AuAl₂, and in an earlier test by 38 in VN."}, "notes": ["The spectrum is that of independent particles, without local fields or spin–orbit coupling. The free electrons' damping isn't calculated, but taken as 0.1 eV. The transitions between bands are smeared by 0.1 eV, and their lifetimes, which would smooth peaks and dips, are left out.", "A reflectance is a flat surface's at normal incidence, and the colour is that of its mirror reflection in daylight. They and ε are means over polarisations. The film is free-standing and has that mean ε, and the sunlight is AM1.5G. The sphere is far smaller than the wavelength, and a value for a range is a mean over photon energy. The dip is the lowest clear local minimum from 390 to 750 nm, and its place is only rough.", "The lowest plasmon is taken as the first energy at which ε₁ rises through zero with an ε₂ under 2, or under 5 if that zero is sharp. The strongest peak of energy loss can lie far higher. Over 8 eV ε₁ often grazes zero, so the plasmon can be many eV wide, and another zero could have counted. Its energy hasn't been tested against measurement.", "The remaining notes are on the crystal's structure and ground state.", "r²SCAN puts the magnetic metals Cr, Fe and Co too low in energy beside many of their compounds, so one that has been made can seem unstable, most of all where that element is among its competing phases."], "structure": {"cell": {"a": 4.028, "c": 9.8}, "sites": [["Ca", "2a", 0, 0, 0], ["Co", "2c", 0, 0.5, 0.25], ["Ru", "2d", 0, 0.5, 0.75], ["Si", "4e", 0, 0, 0.3661]], "relaxed_in": "r²SCAN", "starting_structure": "a calculated one from the Open Quantum Materials Database"}, "values": {"unscreened_plasma_energy_of_free_electrons_eV": 3.86, "least_unscreened_plasma_energy_over_polarisations_eV": 3.59, "polarisation_of_plasmon_and_onset": "along c", "lowest_plasmon_eV": 17.71, "interband_onset_eV": null, "reflectance_percent": {"450 nm": 38, "550 nm": 47, "633 nm": 48, "650 nm": 49}, "permittivity_at_633_nm": {"ε1": 0.72, "ε2": 15}, "dip_in_reflectance": {"wavelength_nm": 470, "reflectance_percent": 37}, "interband_ε2": {"0.5 eV": 29, "0.75 eV": 24, "1 eV": 22, "1.25 eV": 17, "1.5 eV": 19, "2 eV": 14, "3 eV": 11, "5 eV": 5.8}, "colour_CIELAB": {"L*": 73, "a*": 0, "b*": 8, "C*": 8}, "sunlight_absorbed_by_an_opaque_piece_percent": 49, "daylight_through_a_10_nm_film_percent": 33, "width_of_hyperbolic_range_eV": 0.0, "absorption_of_a_small_sphere_in_water_um2_per_um3": {"400 to 700 nm": 17, "700 to 1350 nm": 7.0}, "mean_interband_ε2_from_800_to_2500_nm": 21}, "ground_state": {"method": "r²SCAN", "program": "dft", "energy_above_hull_meV_per_atom": 12, "magnetic_order": "none"}, "notes_on_the_results": {"notes": ["The free electrons' plasma energy is 3.86 eV (3.6 across c and 4.3 along c). The plasmon is given for light polarised along c, where the crystal conducts best. That polarisation's ε₁ first rises through zero at 1.46 eV, but with an ε₂ of 8.3 that is too damped to count as a plasmon. The lowest zero that is sharp, or has little loss, is the plasmon at 17.71 eV.", "Up to 8 eV, the mean ε₂ of the transitions between bands has a local peak of 13 at 3.2 eV. For light polarised along c, the ε₂ of the transitions between bands is already over 1 at 0.3 eV, the lowest energy that is looked at, so no onset is given. A clear window, in which it stays under 1 just above the plasmon, is looked for only where the plasmon lies under 5 eV.", "At 633 nm, depending on the polarisation, it reflects 50% across c and 43% along c, a contrast of 8 points by the unrounded values.", "Between 0.5 and 5 eV, a small sphere of it in water absorbs with its most prominent peak at 2.42 eV, where its cross-section for each volume is 21 μm² per μm³ and ε is 0.52 + 6.1i for the polarisation that absorbs most. By 5 eV that cross-section has risen further, to 68. The sphere's plasmon needs ε₁ near −3.5 and a small ε₂.", "From 3.15 eV to 4.66 eV, ε₁ is negative for one polarisation and positive for another, and that is the widest of several such stretches. But to count as hyperbolic it has to be larger in size than ε₂ in both, and no such range is 0.05 eV wide. Within that stretch it comes nearest at 3.36 eV, where ε is −3.1 + 11i across c and 4.7 + 9.4i along c."]}, "run_times": {"this_property": ["r²SCAN single point with independent-particle optics (5 atoms, 864 k-points, 67 bands, k·p interpolation between the k-points): 50 s on 4 vCPUs (AMD EPYC)."]}}